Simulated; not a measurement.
{"formula": "KMnTiCl6", "space_group": "C2/c", "property": "band gap", "method": {"name": "HSE06, without phonons or spin–orbit coupling", "program": "dft", "known_error": "In our tests on 44 magnetic insulators of 3d metals, HSE06 missed the measured gap, mostly an edge of absorption, by 0.7 eV on average, and was usually too wide."}, "notes": ["HSE06's band edges were sought on its k-mesh, at points where the ground state's bands lie at or near their edges, and where its own levels pointed to a narrower gap. So a place that symmetry doesn't fix is usually taken from those bands, and is only rough.", "Excitations within a partly filled d shell can absorb light far below this gap.", "Coordinates of k are in the reciprocal axes of the conventional cell.", "The remaining notes are on the crystal's structure and ground state.", "The crystal's structure is within 0.1 Å of space group P-31c.", "r²SCAN+U+rVV10 can choose the wrong magnetic order, or give one to a crystal that really has none.", "With a U, an order of the d orbitals can distort a crystal far more than it really does."], "caution": "The crystal's structure or ground state is in some doubt; see the notes after the results.", "structure": {"cell": {"a": 6.489, "b": 11.209, "c": 13.303, "beta": 90.24}, "sites": [["K", "4a", 0, 0, 0], ["Mn", "4e", 0, 0.3293, 0.25], ["Ti", "4e", 0, 0.6657, 0.25], ["Cl", "8f", 0.1291, 0.4963, 0.8551], ["Cl", "8f", 0.176, 0.189, 0.8554], ["Cl", "8f", 0.1947, 0.1832, 0.3577]], "relaxed_in": "r²SCAN+U+rVV10 (U = 1.7 eV on Mn and 1.4 eV on Ti)", "starting_structure": "a calculated one from the Alexandria database"}, "values": {"band_gap_eV": 2.72, "gap_type": "direct", "valence_top_at": "near k = (0.49, 0.03, 0.43)", "conduction_bottom_at": "near k = (0.49, 0.03, 0.43)", "least_direct_gap_eV": 2.72, "sizes_of_the_largest_moments_within_atomic_spheres_μB": {"Mn": 4.49, "Ti": 0.84}}, "ground_state": {"method": "r²SCAN+U+rVV10", "program": "dft", "energy_above_hull_meV_per_atom": 9, "band_gap_eV": 1.7, "magnetic_order": "ferromagnetic", "kind_of_order_is_decided_in_this_method": false}, "notes_on_the_results": {"notes": ["Both edges belong to the majority spin.", "The valence bands are as high at the zone-boundary point k = (0.5, 0.5, −0.5), to within 0.01 eV.", "The remaining notes are on the crystal's structure and ground state.", "The crystal's relaxation began in space group P-31c with 18 atoms in the primitive cell, and didn't keep that symmetry.", "The magnetic order is undecided, since the lowest states are too close to rank with confidence."]}, "run_times": {"this_property": ["HSE06 single point with band energies (18 atoms, 24 k-points, bands at 4 k-points, spin-polarised): 55 s on 32 vCPUs (Intel Xeon)."]}}